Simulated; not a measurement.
{"step": "AlF* → Al* + F*", "face": "γ-TiAl(110)", "about": "Part of a network of reactions for the thermal atomic layer deposition of TiAl on itself. The slab was cut from the crystal at rev-vdW-DF2's lattice (a = 2.808, c = 4.064 Å), and is 8.4 Å thick, with its lowest 57% of atoms held and Al outermost. Its indices are those of the usual four-atom cell, whose a is √2 times that one. In rev-vdW-DF2 it had the lowest surface energy, by only 1 to 3%, of 8 endings of 5 low-index faces that aren't polar, each in its smallest cell, at chemical potentials midway between those of the film's equilibria with its two neighbouring solids. In rev-vdW-DF2's tests of this slab with Cl, CO and an adatom, a finer k-mesh than the energies' moved an energy of adsorption by up to 0.02 eV (1.3%), a wider cell (where the site was the same) by 0.02 eV (1.4%), and more held layers by 0.09 eV (6.0%), where the percentages are of those energies' mean size. The film is taken to be this form of the crystal, though it may grow in another, or be amorphous. The clean slab has no moment in rev-vdW-DF2, but r²SCAN+rVV10 has a magnetic state that is 5 meV an atom lower, which isn't used.", "method": "Plane-wave PAW DFT in our DFT code. rev-vdW-DF2 made the structures and vibrations, from starts that learned potentials proposed, and r²SCAN+rVV10, optB88-vdW and RPBE are single points on those structures. optB88-vdW is close kin to rev-vdW-DF2, so their agreement shows little, and RPBE has no dispersion, so it binds large fragments too weakly. A star marks what is adsorbed. Each fragment is alone in its cell on a clean face, where a film that grows is crowded and rough. Energies are electronic, with no zero-point energy unless they say so. The slab is Al48Ti36, with its lowest 48 atoms held, in a cell of 1.37 nm² by 25 Å, with a dipole correction. Its k-mesh is 2×2 shifted for structures and 3×3 for energies, which are extrapolated from a Gaussian smearing of 0.2 eV. Each energy had a search for lower electronic states. rev-vdW-DF2's also tested for a magnet, and the other methods have spin only where it found one. Wavenumbers are with the slab held still, so by the reduced mass the stretch of a bond to one of its atoms is too low, by up to about half where that atom is much the lighter. Reactants and products are each at their lowest found, and apart, from runs that aren't among those timed here. Free molecules and solids were relaxed in rev-vdW-DF2 too, in cells and meshes of their own, and each method has one cutoff for them and the slab. Atoms count as bonded within 1.22 times the sum of their covalent radii plus 0.1 Å, and hollows of different stacking aren't told apart.", "search": "The learned potential PET-MAD began 18 scans and 40 guesses with the bonds half made, and refined the lowest, which it also tried at 24 other places. Another learned potential climbed from 32 copies of the lowest tops. DFT tried 4 of the lowest paths, and a lower one may exist. Moves between sites and conformers are taken to be faster than the step. One calculator jumped between all these structures, which is the likely cause of any warning on its trajectory's energy.", "known_errors": ["Against 15 barriers of small molecules on Ru, Rh, Ir and NiAl, derived from measurements (three are those of functionals that match molecular beams, one of them RPBE), the mean absolute error was 0.41 eV (46% of the mean size) in rev-vdW-DF2, 0.50 (55%) in r²SCAN+rVV10, 0.35 (39%) in optB88-vdW and 0.16 (18%) in RPBE. On average rev-vdW-DF2 put the 7 from the gas 0.56 eV (77%) too low, the 5 splittings on the surface 0.29 eV (31%) too low and the 3 recombinations 0.28 eV (22%) too high. In rev-vdW-DF2, 29 differences between them of over 0.2 eV (0.87 on average) were 58% off, and 86% had the right sign. So rev-vdW-DF2 missed our pass mark (0.2 eV and 25%, with differences under 50% off and 85% right in sign). RPBE met it. Trends between faces are barely tested. No measured case had a halogen, a precursor or a large ligand, or was on Mo or a silicide.", "In all 26 whole reactions that were checked against tabulated enthalpies (of metal halides, carbonyls and RuO₄), all four methods put the way from the gaseous precursor to the film too far uphill, by a mean 1.6 to 1.9 eV a molecule (47% to 57% of the mean size). Their spread doesn't show this error, and how it's shared among the steps is unknown.", "A random 162 steps were searched again on PET-MAD alone, about three times as hard and from another seed. In rev-vdW-DF2 its top was over 0.1 eV lower (about 14% of a typical barrier) in 24, and that much higher in 11. Only 10 of the lower ones were converged saddles that lead to the products, and those were at most 0.5 eV lower.", "As a test of the program alone, VASP made r²SCAN+rVV10 single points on the same structures for 1099 steps of smaller fragments without spin. Its barriers differed from our DFT code's by a mean 0.004 eV (0.6% of their mean size), and by at most 0.03."], "outcome": "The top is a saddle that was converged on DFT's forces, with a negative curvature along its mode. DFT relaxations from its two sides gave the structures before and after it. Those could stop at 0.05 eV/Å, so either may be a shelf and no true minimum.", "top_above_the_reactants_eV": {"rev-vdW-DF2": 0.89, "r²SCAN+rVV10": 1.05, "optB88-vdW": 0.86, "RPBE": 0.9, "range": "0.19 eV, 21% of their mean size (0.19 eV without RPBE)"}, "top_above_the_free_molecule_eV": {"rev-vdW-DF2": -1.22, "r²SCAN+rVV10": -1.57, "optB88-vdW": -1.17, "RPBE": -0.99, "range": "0.58 eV, 47% of their mean size (0.40 eV without RPBE)", "signs": "agree"}, "reaction_energy_eV": {"rev-vdW-DF2": 0.82, "r²SCAN+rVV10": 0.96, "optB88-vdW": 0.81, "RPBE": 0.95, "range": "0.15 eV, 17% of their mean size (0.15 eV without RPBE)", "signs": "agree"}, "rates": {"about": "By transition-state theory, at kT/h over the highest in free energy of the top and the two sides, with no tunnelling, diffusion or count of equivalent paths. Where two fragments meet, a constant is per site, and is to be multiplied by both coverages. The adsorbate's atoms vibrate harmonically on a rigid slab, with imaginary modes and those under 50 cm⁻¹ raised to that, which understates the entropy of what is loosely bound.", "°C": [200, 300, 400], "forward": {"rev-vdW-DF2_zero_point_change_to_the_top_eV": -0.02, "rev-vdW-DF2_prefactor_over_the_top_at_300_°C_per_s": "2.1e+12", "log10_rate_constant_per_s": {"rev-vdW-DF2": [3.1, 4.7, 5.9], "r²SCAN+rVV10": [1.4, 3.3, 4.6], "optB88-vdW": [3.4, 4.9, 6.1], "RPBE": [2.8, 4.6, 5.7], "range": [2.0, 1.6, 1.5], "range_without_RPBE": [2.0, 1.6, 1.5]}}, "backward": {"rev-vdW-DF2_zero_point_change_to_the_top_eV": 0.0, "rev-vdW-DF2_prefactor_over_the_top_at_300_°C_per_s": "4.0e+12", "log10_rate_constant_per_s": {"rev-vdW-DF2": [11.9, 12.0, 12.1], "r²SCAN+rVV10": [11.7, 11.9, 12.0], "optB88-vdW": [12.1, 12.2, 12.2], "RPBE": [13.0, 13.1, 13.0], "range": [1.3, 1.2, 1.0], "range_without_RPBE": [0.4, 0.3, 0.2]}}, "from_the_gas": {"about": "Of an ideal gas that is trapped at every collision, and then either leaves or takes this step, on 15 sites a nm².", "collisions_per_site_and_s_at_10_Pa": [12000.0, 11000.0, 10000.0], "log10_chance_per_collision": {"rev-vdW-DF2": [0.0, 0.0, 0.0], "r²SCAN+rVV10": [0.0, 0.0, 0.0], "optB88-vdW": [0.0, 0.0, 0.0], "RPBE": [0.0, 0.0, 0.0], "range": [0.0, 0.0, 0.0], "range_without_RPBE": [0.0, 0.0, 0.0]}}}, "in_rev-vdW-DF2": {"apart": {"AlF*": "Al to 4 Al and 1 Ti", "Al*": "Al to 4 Al and 1 Ti", "F*": "F to 2 Al"}, "along_the_path": {"before": {"eV_against_the_top_on_the_structures_mesh": -0.87, "parting_Al1–F2_Å": 1.67, "bonded": "Al to 4 Al and 1 Ti"}, "top": {"eV_against_the_top_on_the_structures_mesh": 0.0, "parting_Al1–F2_Å": 2.91, "bonded": "Al to 4 Al and 2 Ti; F to 1 Al"}, "after": {"eV_against_the_top_on_the_structures_mesh": 0.0, "parting_Al1–F2_Å": 3.01, "bonded": "Al to 4 Al and 2 Ti; F to 1 Al"}}, "at_the_top": {"bonds_to_the_slab_Å": {"Al1–Al(s)": [2.6, 2.66, 2.98, 3.08], "Al1–Ti(s)": [2.62, 3.22], "F2–Al(s)": [1.72]}, "bader_charge_e": -1.09, "bader_charges_e": {"Al1": -0.17, "F2": -0.92}, "work_function_eV": {"clean": 4.29, "with_it": 4.59}, "d_band_centre_of_the_bonded_atoms_when_clean_eV": 1.13, "moment_of_the_cell_μB": 0.5, "largest_move_of_a_slab_atom_Å": 0.3, "wavenumbers_cm-1": "33 90 92 201 222 523", "structure_Å": "Al1 0.00 0.00 1.12; F2 2.00 -1.94 1.97; Ti(s) 0.16 -0.59 -1.42; Ti(s) 0.03 2.19 -1.24; Al(s) 2.23 0.88 -0.01; Al(s) -2.21 0.85 0.03; Al(s) -1.99 -1.91 0.00; Al(s) 2.21 -1.98 0.27"}}, "notes": ["No barrier was sought between the gas and its adsorbed state.", "In RPBE the top lies below the reactants or the products, so the barrier is only the rise to the higher of those."], "doubts": ["Some of these results are doubtful; see the notes after them."], "notes_on_the_results": {"doubts": ["On a rigid slab the saddle has no imaginary mode, so its lowest one is left out of the rates.", "The top has a moment, but r²SCAN+rVV10 would make the whole slab a magnet. So that method ran without spin, and its energy includes rev-vdW-DF2's change with spin, of -0.01 eV.", "The top has a moment in RPBE that differs from rev-vdW-DF2's by over 2 μB, so that energy may include the slab's own magnetism."]}, "run_times": ["a search for a fragment's poses with the learned potential PET-MAD (86 atoms): 142 s on 16 vCPUs (AMD EPYC).", "a search for a step's saddles with the learned potential PET-MAD (86 atoms): 497 s on 16 vCPUs (AMD EPYC).", "rev-vdW-DF2 search for a saddle and its ends in our DFT code, with the learned potential PET-MAD choosing the steps, 2 runs (86 atoms): 525 to 2,448 s each on 16 vCPUs (Intel Xeon).", "rev-vdW-DF2 relaxation of a slab in our DFT code (84 atoms): 24 s on 16 vCPUs (AMD EPYC).", "rev-vdW-DF2 single point on a slab in our DFT code, with a search for lower electronic states, 4 runs (84 to 86 atoms): 22 to 2,057 s each on 16 vCPUs (AMD EPYC, Intel Xeon).", "r²SCAN+rVV10 single point on a slab in our DFT code, with a search for lower electronic states, 2 runs (84 to 86 atoms): 85 to 130 s each on 16 vCPUs (AMD EPYC).", "optB88-vdW single point on a slab in our DFT code, with a search for lower electronic states, 2 runs (84 to 86 atoms): 35 to 220 s each on 16 vCPUs (AMD EPYC).", "RPBE single point on a slab in our DFT code, with a search for lower electronic states, 2 runs (84 to 86 atoms): 26 to 368 s each on 16 vCPUs (AMD EPYC).", "searches for saddles and their ends with a learned potential, and not DFT (86 atoms): 22 s on one shared H100.", "rev-vdW-DF2 force constants of an adsorbate by finite differences in our DFT code (86 atoms): 151 s on 16 vCPUs (AMD EPYC)."]}